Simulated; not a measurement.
{"formula": "NaGdSe2", "space_group": "R-3m", "property": "lattice thermal conductivity", "of": {"temperature_K": 600}, "method": {"name": "the phonons' Boltzmann equation with three-phonon, four-phonon and isotope scattering but none by spins, and wave-like tunnelling between branches, on forces from r²SCAN+rVV10", "program": "The DFT code, phono3py 4.13 and FourPhonon 1.3, with our own scripts for the force constants", "known_error": "In our test of r²SCAN near 300 K on 7 crystals with such strongly damped phonons, it was typically a factor of 1.4 from the measured value, and mostly too low. None of those was a metal or a magnet, or held hydrogen."}, "notes": ["The crystal is taken as perfectly ordered, and any mixing of its elements on one kind of site, as in a solid solution, would usually lower the conductivity, and greatly if their masses differ widely.", "The conductivity is a mean over directions, for the perfect lattice as it is at 0 K, whether or not that survives to this temperature.", "The force constants were fitted to the forces in 78 randomly displaced supercells, with Born charges found by perturbation theory with PBEsol, on the crystal as relaxed in that.", "The strongest bonds set the cubic forces' share, which says little of a loosely held atom.", "The carriers' medians are weighted by the heat that each mode carries, and that of the free path needn't be the product of the other two. These medians follow whichever modes still carry the heat, so more scattering can raise them.", "The carriers' speed along a direction is only its part that way, and the figures that name no direction are of the mean.", "Branches are counted from the lowest at each wavevector.", "The phonons' mesh has 3,249 wavevectors, and a listed mode's share of the heat is that of all its equivalent wavevectors together. The modes nearest Γ also stand for the longer waves that the mesh misses, so their shares, and those of the lowest frequencies, depend on the mesh. The four-phonon rates are sampled at random, so the lifetime and share of a mode that is scattered mostly that way can be far off.", "Tunnelling between branches is in the conductivity, and is left out of the shares of the heat and of the medians.", "The heat capacity and the diffusivity too are the vibrations' alone.", "Wavevectors q are in the reciprocal axes of the conventional cell.", "The remaining notes are on the crystal's structure and ground state.", "The gap in r²SCAN+rVV10 is typically 20 to 30% too narrow, by our tests.", "r²SCAN+rVV10 can choose the wrong magnetic order, or give one to a crystal that really has none."], "caution": "Some of these results are doubtful; see the notes after them.", "values": {"conductivity_W_per_m_K": 1.8, "conductivity_by_axis_W_per_m_K": {"a": 2.3, "b": 2.3, "c": 0.78}, "isotopically_pure_conductivity_W_per_m_K": 1.8, "conductivity_in_100_nm_grains_W_per_m_K": 1.6, "conductivity_by_axis_within_one_100_nm_grain_W_per_m_K": {"a": 2.0, "b": 2.0, "c": 0.65}, "frequency_below_which_heat_is_carried_in_100_nm_grains_cm-1": {"50%": 68, "90%": 132}, "percent_of_heat_by_the_lowest_three_branches_in_100_nm_grains": 86, "lattice_thermal_diffusivity_mm2_per_s": 1.1, "isochoric_heat_capacity_MJ_per_m3_K": 1.6, "heat_carriers": {"median_free_path_nm": 9.5, "median_speed_km_per_s": 1.8, "median_lifetime_ps": 5.5, "percent_of_heat_capacity_that_carries_half_the_heat": 4.3}, "heat_carriers_along_the_best_direction": {"median_speed_km_per_s": 1.4, "median_lifetime_ps": 5.5, "percent_of_heat_capacity_that_carries_half_the_heat": 2.8}, "heat_carriers_along_the_worst_direction": {"median_speed_km_per_s": 1.1, "median_lifetime_ps": 5.7, "percent_of_heat_capacity_that_carries_half_the_heat": 0.94}, "frequency_below_which_heat_is_carried_cm-1": {"50%": 66, "90%": 124}, "percent_of_heat_by_frequency_cm-1": {"0 to 20": 7, "20 to 40": 16, "40 to 60": 21, "60 to 80": 26, "80 to 100": 18, "100 to 120": 2, "120 to 140": 4, "140 to 160": 3, "over 160": 4}, "percent_of_heat_by_branch": {"1": 17, "2": 34, "3": 37, "4": 2, "5": 2, "6": 2, "7 to 12": 7}, "modes_that_carry_the_most_heat": [{"branch": 3, "at": "q = (1/19, 0, 0)", "equivalent_wavevectors": 6, "frequency_cm-1": 20, "speed_km_per_s": 4.2, "lifetime_ps": 20, "percent_of_heat": 2.6}, {"branch": 2, "at": "q = (1/19, 0, 1/3)", "equivalent_wavevectors": 6, "frequency_cm-1": 15, "speed_km_per_s": 2.1, "lifetime_ps": 56, "percent_of_heat": 1.7}, {"branch": 1, "at": "q = (0, 1/19, 1/3)", "equivalent_wavevectors": 6, "frequency_cm-1": 16, "speed_km_per_s": 2.2, "lifetime_ps": 31, "percent_of_heat": 1.0}, {"branch": 2, "at": "q = (1/19, 0, 0)", "equivalent_wavevectors": 6, "frequency_cm-1": 12, "speed_km_per_s": 2.5, "lifetime_ps": 22, "percent_of_heat": 1.0}, {"branch": 2, "at": "q = (2/19, 0, 1/3)", "equivalent_wavevectors": 6, "frequency_cm-1": 24, "speed_km_per_s": 2.1, "lifetime_ps": 41, "percent_of_heat": 1.0}, {"branch": 1, "at": "q = (1/19, 0, 1/3)", "equivalent_wavevectors": 6, "frequency_cm-1": 15, "speed_km_per_s": 2.0, "lifetime_ps": 32, "percent_of_heat": 0.9}, {"branch": 3, "at": "q = (0, 0, 1/3)", "equivalent_wavevectors": 2, "frequency_cm-1": 18, "speed_km_per_s": 3.2, "lifetime_ps": 28, "percent_of_heat": 0.9}, {"branch": 3, "at": "q = (0, 1/19, 1/3)", "equivalent_wavevectors": 6, "frequency_cm-1": 26, "speed_km_per_s": 3.5, "lifetime_ps": 9.7, "percent_of_heat": 0.8}], "heat_capacity_weighted_anharmonic_linewidth_percent_of_frequency": 4.8, "that_linewidth_without_four_phonon_scattering_percent": 2.0, "cubic_forces_at_classical_thermal_displacements_percent_of_harmonic": 29, "four_phonon_percent_of_heat_carrying_phonons_scattering": 19, "tunnelling_percent_of_conductivity": 8}, "structure": {"cell": {"a": 4.155, "c": 20.582}, "sites": [["Na", "3a", 0, 0, 0], ["Gd", "3b", 0, 0, 0.5], ["Se", "6c", 0, 0, 0.2451]], "relaxed_in": "r²SCAN+rVV10", "starting_structure": "a calculated one from the Materials Project"}, "ground_state": {"method": "r²SCAN+rVV10", "program": "dft", "energy_above_hull_meV_per_atom": 0, "magnetic_order": "antiferromagnetic"}, "notes_on_the_results": {"notes": ["The forces are those of the antiferromagnetic state that was calculated, at 0 K. Its spins then have less symmetry than the crystal, so the fit averages the force constants over their domains, and misses the harmonic forces by 1.0%. Heat that the spins carry is left out, and so is their scattering of phonons. That scattering would lower the lattice's part, above all where the spins are disordered. In our test at 300 K, MnF₂, MnO and MnTe, and NiO and Fe₂O₃ with a U, came out at 0.7 to 1.4 times their measured conductivities, but Cr₂O₃ at 3.4 times.", "The conductivity would be 34% higher without four-phonon scattering, and 1% higher in the relaxation-time approximation.", "Our own correction for the longest sound waves, which phono3py's mesh samples poorly, gives 4% of the conductivity.", "The grains' walls are taken to scatter every phonon. The conductivity in grains includes 0.15 W/(m K) of tunnelling, which was calculated again with the walls' scattering added to the modes' widths. The values by axis within one grain include tunnelling.", "Tunnelling isn't calculated again for the mean values without four-phonon scattering and with one isotope of each element, but is held at 0.15 W/(m K).", "By the fitted force constants, the lowest optical mode at Γ is 112 cm⁻¹, moving the atoms mostly perpendicular to c, with 44% of its kinetic energy on Gd, 37% on Na and 19% on Se; and the lowest mode of the waves that double the cell, at q = (0, 0, 3/2), is 34 cm⁻¹, moving the atoms mostly perpendicular to c, with 61% of its kinetic energy on Gd and 39% on Se. Under 40 cm⁻¹ the fit can be off by tens of cm⁻¹, and can hide a weak instability. A mode can be low because its atoms are heavy, so these shares needn't show which atom is held most loosely.", "At 600 K its phonons are strongly damped. Heat then also shifts their frequencies, which is left out, and can change the value by a third or more.", "A separate calculation of its harmonic spectrum, by frozen waves, found no imaginary mode at its own wavevectors."]}, "run_times": {"this_property": ["Drawing of randomly displaced supercells: 1 s on 4 vCPUs (AMD EPYC).", "r²SCAN+rVV10 single point, 82 runs (spin-polarised): from 12 s (24 atoms, 2×2×2 k-mesh) to 53 s (40 atoms, 18 k-points) on 16 vCPUs (AMD EPYC), summing to 34 min.", "PBEsol single point, 2 runs (8 atoms, spin-polarised): 8 s (48 k-points) and 19 s (200 k-points) on 4 vCPUs (AMD EPYC).", "PBEsol relaxation (8 atoms, 48 k-points, spin-polarised, 4 steps): 12 s on 4 vCPUs (AMD EPYC).", "PBEsol single point with band energies (8 atoms, 200 k-points, bands at 114 k-points, spin-polarised): 11 s on 16 vCPUs (AMD EPYC).", "PBEsol single point with band energies (8 atoms, 200 k-points, bands at 37 k-points, spin-polarised): 23 s on 4 vCPUs (AMD EPYC).", "PBEsol DFPT permittivity and Born charges with their ground state (8 atoms, 80 k-points, 288-point k-mesh for the density and further k-points of its own for the field's response, spin-polarised): 67 s on 16 vCPUs (AMD EPYC).", "phono3py and FourPhonon, phonon Boltzmann transport with three-phonon scattering and randomly sampled four-phonon processes, after a fit of force constants to given forces (4 atoms, 3,249 three-phonon q-points): 2.4 min on 16 vCPUs (AMD EPYC).", "Together these used 10 vCPU-hours."]}}